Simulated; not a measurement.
{"series": "O K edges: perfect cells of amorphous In–Ga oxide (In:Ga = 1:1)", "what_changes": "the cell, or the atom", "about": "These values are gathered from the members' own records, and the series may have further members that aren't given here. A pair of members is compared in the methods that have both. The methods disagree on it if two put it in opposite orders, each by more than any stated margin, and it's otherwise too close to tell if one is within that margin. Signs are counted likewise. A percentage is null where the mean size is within the margin. Agreement between methods doesn't show that they're right.", "quantities": [{"quantity": "the edge of an O drawn at random, in eV", "methods_and_checks": ["Plane-wave PAW DFT in VASP 6.6.1, with the potentials In_d, Ga_d_GW, Zn, O and H, at 450 eV, in a periodic amorphous cell of about 72 metal atoms, made self-consistent at the one k-point (¼, ¼, ¼). Each run begins with a rough one in PBEsol, which in a charged cell gives a BRMIX warning, as it starts from neutral atoms. Every run is a single point at a structure that r²SCAN relaxed in our DFT code, in a cell that a learned potential had quenched. The O K edge is the absorption of X-rays by one O's 1s electron, in the dipole approximation, as the mean of three polarisations. The cell is made self-consistent, without spin, with a whole 1s electron or half of one taken from that O and from the cell, in the meta-GGA r²SCAN or LAK. With that density held, the empty levels are found at four special k-points. A line's energy is its level, plus the cost in total energy of the whole hole in the same functional, plus one constant for each method, which puts crystalline ZnO's highest peak at 537.6 eV, the median of seven published spectra, which span 1.1 eV. Lines are Gaussians, 1 eV wide at half height, and there are no vibrations or excitations of a second electron. Everything is for 528 to 548 eV. The edge is where the cross-section first reaches 0.25 Mb, the mean energy is weighted by it, and a peak is a maximum that stands out by 3% of the highest. An initial-state shift is the depth of r²SCAN's 1s level with no hole, less the mean in the perfect cell. The O were drawn at random. In, Ga and Zn count as bonded to O within 2.65, 2.35 and 2.5 Å, and to H within 2.45, 2.2 and 2.25, and H to O within 1.3. At three sites in r²SCAN with a whole hole, a 3×3×3 mesh in place of the four k-points changed the cross-section by 1% on average, and moved the edge and peaks by at most 0.1 eV, though a faint peak can come or go. No larger cell was tried, and no second code has repeated a spectrum. Six measured peaks of crystalline β-Ga₂O₃, In₂O₃ and Mg(OH)₂ were compared with our nearest ones. On the scale that we had fixed beforehand, from the highest peaks of ZnO and MgO, r²SCAN's with a whole hole were 1.0 eV off on average, or 30% of the peaks' spacing, which misses our bar of 15%. That matched different peaks of MgO, so after seeing the spectra we set the scale here on ZnO alone. On it the miss is 0.5 eV (15%) with a whole hole in either functional, which is no fresh test. Half a hole does as well on the oxides, but gives no separate first peak in the hydroxide. The heights weren't checked, and we found no measured spectrum of a film like these or of a defect."], "members": [{"member": "cell 1, O 100 (In2Ga)", "r²SCAN, whole hole": 531.41, "r²SCAN, half a hole": 531.34, "LAK, whole hole": 531.37}, {"member": "cell 1, O 101 (In3Ga)", "r²SCAN, whole hole": 531.79, "r²SCAN, half a hole": 531.62, "LAK, whole hole": 531.77}, {"member": "cell 1, O 136 (InGa2)", "r²SCAN, whole hole": 531.68, "r²SCAN, half a hole": 531.73, "LAK, whole hole": 531.6}, {"member": "cell 1, O 155 (InGa2)", "r²SCAN, whole hole": 532.85, "r²SCAN, half a hole": 532.9, "LAK, whole hole": 532.78}, {"member": "cell 1, O 75 (In3)", "r²SCAN, whole hole": 530.98, "r²SCAN, half a hole": 530.78, "LAK, whole hole": 530.95}, {"member": "cell 1, O 88 (InGa2)", "r²SCAN, whole hole": 532.24, "r²SCAN, half a hole": 532.13, "LAK, whole hole": 532.17}, {"member": "cell 1, O 92 (In3)", "r²SCAN, whole hole": 531.32, "r²SCAN, half a hole": 531.3, "LAK, whole hole": 531.25}, {"member": "cell 1, O 95 (In3Ga)", "r²SCAN, whole hole": 532.11, "r²SCAN, half a hole": 531.92, "LAK, whole hole": 532.08}, {"member": "cell 2, O 108 (In2Ga2)", "r²SCAN, whole hole": 531.87, "r²SCAN, half a hole": 531.74, "LAK, whole hole": 531.8}, {"member": "cell 2, O 122 (In3)", "r²SCAN, whole hole": 531.35, "r²SCAN, half a hole": 531.26, "LAK, whole hole": 531.3}, {"member": "cell 2, O 132 (In2Ga)", "r²SCAN, whole hole": 532.15, "r²SCAN, half a hole": 532.05, "LAK, whole hole": 532.16}, {"member": "cell 2, O 142 (Ga3)", "r²SCAN, whole hole": 532.66, "r²SCAN, half a hole": 532.76, "LAK, whole hole": 532.6}, {"member": "cell 2, O 143 (In2Ga2)", "r²SCAN, whole hole": 532.53, "r²SCAN, half a hole": 532.34, "LAK, whole hole": 532.53}, {"member": "cell 2, O 159 (In3Ga)", "r²SCAN, whole hole": 532.0, "r²SCAN, half a hole": 531.88, "LAK, whole hole": 531.97}, {"member": "cell 2, O 169 (In3Ga)", "r²SCAN, whole hole": 531.98, "r²SCAN, half a hole": 531.84, "LAK, whole hole": 531.95}, {"member": "cell 2, O 92 (InGa2)", "r²SCAN, whole hole": 532.35, "r²SCAN, half a hole": 532.41, "LAK, whole hole": 532.25}, {"member": "cell 3, O 101 (In2Ga2)", "r²SCAN, whole hole": 532.32, "r²SCAN, half a hole": 532.15, "LAK, whole hole": 532.27}, {"member": "cell 3, O 113 (In2Ga)", "r²SCAN, whole hole": 531.29, "r²SCAN, half a hole": 531.19, "LAK, whole hole": 531.24}, {"member": "cell 3, O 126 (InGa2)", "r²SCAN, whole hole": 532.12, "r²SCAN, half a hole": 532.14, "LAK, whole hole": 532.13}, {"member": "cell 3, O 150 (InGa2)", "r²SCAN, whole hole": 532.36, "r²SCAN, half a hole": 532.42, "LAK, whole hole": 532.34}, {"member": "cell 3, O 152 (In3Ga)", "r²SCAN, whole hole": 532.54, "r²SCAN, half a hole": 532.44, "LAK, whole hole": 532.52}, {"member": "cell 3, O 162 (In4)", "r²SCAN, whole hole": 531.87, "r²SCAN, half a hole": 531.77, "LAK, whole hole": 531.86}, {"member": "cell 3, O 76 (InGa2)", "r²SCAN, whole hole": 532.74, "r²SCAN, half a hole": 532.82, "LAK, whole hole": 532.74}, {"member": "cell 3, O 82 (In2Ga2)", "r²SCAN, whole hole": 532.23, "r²SCAN, half a hole": 532.15, "LAK, whole hole": 532.16}, {"member": "cell 4, O 111 (In2Ga2)", "r²SCAN, whole hole": 532.49, "r²SCAN, half a hole": 532.36, "LAK, whole hole": 532.45}, {"member": "cell 4, O 114 (InGa2)", "r²SCAN, whole hole": 532.51, "r²SCAN, half a hole": 532.52, "LAK, whole hole": 532.44}, {"member": "cell 4, O 141 (In2Ga)", "r²SCAN, whole hole": 531.95, "r²SCAN, half a hole": 531.92, "LAK, whole hole": 531.86}, {"member": "cell 4, O 144 (In2Ga)", "r²SCAN, whole hole": 532.0, "r²SCAN, half a hole": 531.99, "LAK, whole hole": 531.98}, {"member": "cell 4, O 166 (In4)", "r²SCAN, whole hole": 531.5, "r²SCAN, half a hole": 531.36, "LAK, whole hole": 531.48}, {"member": "cell 4, O 173 (In2Ga)", "r²SCAN, whole hole": 532.06, "r²SCAN, half a hole": 531.94, "LAK, whole hole": 532.06}, {"member": "cell 4, O 175 (In2Ga)", "r²SCAN, whole hole": 531.43, "r²SCAN, half a hole": 531.31, "LAK, whole hole": 531.41}, {"member": "cell 4, O 93 (In2Ga2)", "r²SCAN, whole hole": 532.88, "r²SCAN, half a hole": 532.87, "LAK, whole hole": 532.84}, {"member": "cell 5, O 113 (In2Ga)", "r²SCAN, whole hole": 531.94, "r²SCAN, half a hole": 531.87, "LAK, whole hole": 531.91}, {"member": "cell 5, O 115 (In2Ga2)", "r²SCAN, whole hole": 531.7, "r²SCAN, half a hole": 531.63, "LAK, whole hole": 531.59}, {"member": "cell 5, O 126 (In2Ga)", "r²SCAN, whole hole": 531.93, "r²SCAN, half a hole": 531.9, "LAK, whole hole": 531.9}, {"member": "cell 5, O 140 (In2Ga2)", "r²SCAN, whole hole": 532.24, "r²SCAN, half a hole": 532.15, "LAK, whole hole": 532.22}, {"member": "cell 5, O 164 (InGa2)", "r²SCAN, whole hole": 531.82, "r²SCAN, half a hole": 531.79, "LAK, whole hole": 531.78}, {"member": "cell 5, O 74 (InGa2)", "r²SCAN, whole hole": 532.24, "r²SCAN, half a hole": 532.14, "LAK, whole hole": 532.21}, {"member": "cell 5, O 80 (In3)", "r²SCAN, whole hole": 531.62, "r²SCAN, half a hole": 531.48, "LAK, whole hole": 531.63}, {"member": "cell 5, O 96 (In3)", "r²SCAN, whole hole": 531.38, "r²SCAN, half a hole": 531.21, "LAK, whole hole": 531.37}, {"member": "cell 6, O 130 (In2Ga)", "r²SCAN, whole hole": 531.84, "r²SCAN, half a hole": 531.84, "LAK, whole hole": 531.79}, {"member": "cell 6, O 144 (InGa2)", "r²SCAN, whole hole": 532.77, "r²SCAN, half a hole": 532.86, "LAK, whole hole": 532.78}, {"member": "cell 6, O 146 (In2Ga2)", "r²SCAN, whole hole": 531.8, "r²SCAN, half a hole": 531.7, "LAK, whole hole": 531.77}, {"member": "cell 6, O 149 (InGa2)", "r²SCAN, whole hole": 532.89, "r²SCAN, half a hole": 532.81, "LAK, whole hole": 532.88}, {"member": "cell 6, O 159 (In3)", "r²SCAN, whole hole": 531.55, "r²SCAN, half a hole": 531.44, "LAK, whole hole": 531.53}, {"member": "cell 6, O 167 (InGa2)", "r²SCAN, whole hole": 532.17, "r²SCAN, half a hole": 532.02, "LAK, whole hole": 532.12}, {"member": "cell 6, O 168 (In3)", "r²SCAN, whole hole": 531.65, "r²SCAN, half a hole": 531.5, "LAK, whole hole": 531.62}, {"member": "cell 6, O 170 (InGa2)", "r²SCAN, whole hole": 532.47, "r²SCAN, half a hole": 532.72, "LAK, whole hole": 532.44}, {"member": "cell 7, O 101 (In3Ga)", "r²SCAN, whole hole": 532.16, "r²SCAN, half a hole": 532.09, "LAK, whole hole": 532.1}, {"member": "cell 7, O 103 (In2Ga)", "r²SCAN, whole hole": 532.13, "r²SCAN, half a hole": 532.05, "LAK, whole hole": 532.1}, {"member": "cell 7, O 147 (In2Ga)", "r²SCAN, whole hole": 531.76, "r²SCAN, half a hole": 531.6, "LAK, whole hole": 531.81}, {"member": "cell 7, O 152 (Ga3)", "r²SCAN, whole hole": 532.9, "r²SCAN, half a hole": 533.07, "LAK, whole hole": 532.86}, {"member": "cell 7, O 160 (In4)", "r²SCAN, whole hole": 531.94, "r²SCAN, half a hole": 531.85, "LAK, whole hole": 531.87}, {"member": "cell 7, O 168 (InGa2)", "r²SCAN, whole hole": 531.91, "r²SCAN, half a hole": 531.9, "LAK, whole hole": 531.89}, {"member": "cell 7, O 96 (In2Ga)", "r²SCAN, whole hole": 531.63, "r²SCAN, half a hole": 531.5, "LAK, whole hole": 531.58}, {"member": "cell 7, O 98 (InGa2)", "r²SCAN, whole hole": 532.48, "r²SCAN, half a hole": 532.5, "LAK, whole hole": 532.5}, {"member": "cell 8, O 104 (In2Ga2)", "r²SCAN, whole hole": 532.77, "r²SCAN, half a hole": 532.75, "LAK, whole hole": 532.79}, {"member": "cell 8, O 109 (In2Ga)", "r²SCAN, whole hole": 532.04, "r²SCAN, half a hole": 531.97, "LAK, whole hole": 532.0}, {"member": "cell 8, O 114 (InGa3)", "r²SCAN, whole hole": 532.96, "r²SCAN, half a hole": 532.92, "LAK, whole hole": 532.95}, {"member": "cell 8, O 124 (In2Ga)", "r²SCAN, whole hole": 532.12, "r²SCAN, half a hole": 531.98, "LAK, whole hole": 532.07}, {"member": "cell 8, O 128 (In2Ga2)", "r²SCAN, whole hole": 533.13, "r²SCAN, half a hole": 533.13, "LAK, whole hole": 533.08}, {"member": "cell 8, O 161 (InGa2)", "r²SCAN, whole hole": 532.14, "r²SCAN, half a hole": 532.03, "LAK, whole hole": 532.09}, {"member": "cell 8, O 164 (InGa3)", "r²SCAN, whole hole": 532.13, "r²SCAN, half a hole": 532.04, "LAK, whole hole": 532.1}, {"member": "cell 8, O 87 (In2Ga2)", "r²SCAN, whole hole": 532.36, "r²SCAN, half a hole": 532.29, "LAK, whole hole": 532.35}], "agreement": {"margin": 0.1, "all methods": {"on_each_member's_sign": {"agree": 64, "disagree": 0}, "on_each_pair's_order": {"agree": 1670, "disagree": 2, "too_close_to_tell": 344}}, "r²SCAN, half a hole against r²SCAN, whole hole": {"on_each_member's_sign": {"agree": 64, "disagree": 0}, "on_each_pair's_order": {"agree": 1705, "disagree": 1, "too_close_to_tell": 310}, "mean_difference": -0.0633, "mean_absolute_difference_as_percent_of_the_mean_size": 0.0, "mean_absolute_difference_in_changes_between_members_as_percent_of_their_mean_size": 17.9}, "LAK, whole hole against r²SCAN, whole hole": {"on_each_member's_sign": {"agree": 64, "disagree": 0}, "on_each_pair's_order": {"agree": 1742, "disagree": 0, "too_close_to_tell": 274}, "mean_difference": -0.0334, "mean_absolute_difference_as_percent_of_the_mean_size": 0.0, "mean_absolute_difference_in_changes_between_members_as_percent_of_their_mean_size": 6.2}}}, {"quantity": "the mean energy of an O drawn at random, in eV", "methods_and_checks": ["Plane-wave PAW DFT in VASP 6.6.1, with the potentials In_d, Ga_d_GW, Zn, O and H, at 450 eV, in a periodic amorphous cell of about 72 metal atoms, made self-consistent at the one k-point (¼, ¼, ¼). Each run begins with a rough one in PBEsol, which in a charged cell gives a BRMIX warning, as it starts from neutral atoms. Every run is a single point at a structure that r²SCAN relaxed in our DFT code, in a cell that a learned potential had quenched. The O K edge is the absorption of X-rays by one O's 1s electron, in the dipole approximation, as the mean of three polarisations. The cell is made self-consistent, without spin, with a whole 1s electron or half of one taken from that O and from the cell, in the meta-GGA r²SCAN or LAK. With that density held, the empty levels are found at four special k-points. A line's energy is its level, plus the cost in total energy of the whole hole in the same functional, plus one constant for each method, which puts crystalline ZnO's highest peak at 537.6 eV, the median of seven published spectra, which span 1.1 eV. Lines are Gaussians, 1 eV wide at half height, and there are no vibrations or excitations of a second electron. Everything is for 528 to 548 eV. The edge is where the cross-section first reaches 0.25 Mb, the mean energy is weighted by it, and a peak is a maximum that stands out by 3% of the highest. An initial-state shift is the depth of r²SCAN's 1s level with no hole, less the mean in the perfect cell. The O were drawn at random. In, Ga and Zn count as bonded to O within 2.65, 2.35 and 2.5 Å, and to H within 2.45, 2.2 and 2.25, and H to O within 1.3. At three sites in r²SCAN with a whole hole, a 3×3×3 mesh in place of the four k-points changed the cross-section by 1% on average, and moved the edge and peaks by at most 0.1 eV, though a faint peak can come or go. No larger cell was tried, and no second code has repeated a spectrum. Six measured peaks of crystalline β-Ga₂O₃, In₂O₃ and Mg(OH)₂ were compared with our nearest ones. On the scale that we had fixed beforehand, from the highest peaks of ZnO and MgO, r²SCAN's with a whole hole were 1.0 eV off on average, or 30% of the peaks' spacing, which misses our bar of 15%. That matched different peaks of MgO, so after seeing the spectra we set the scale here on ZnO alone. On it the miss is 0.5 eV (15%) with a whole hole in either functional, which is no fresh test. Half a hole does as well on the oxides, but gives no separate first peak in the hydroxide. The heights weren't checked, and we found no measured spectrum of a film like these or of a defect."], "members": [{"member": "cell 1, O 100 (In2Ga)", "r²SCAN, whole hole": 538.67, "r²SCAN, half a hole": 538.85, "LAK, whole hole": 538.63}, {"member": "cell 1, O 101 (In3Ga)", "r²SCAN, whole hole": 538.52, "r²SCAN, half a hole": 538.82, "LAK, whole hole": 538.53}, {"member": "cell 1, O 136 (InGa2)", "r²SCAN, whole hole": 538.79, "r²SCAN, half a hole": 539.1, "LAK, whole hole": 538.76}, {"member": "cell 1, O 155 (InGa2)", "r²SCAN, whole hole": 538.67, "r²SCAN, half a hole": 539.08, "LAK, whole hole": 538.62}, {"member": "cell 1, O 75 (In3)", "r²SCAN, whole hole": 538.25, "r²SCAN, half a hole": 538.39, "LAK, whole hole": 538.24}, {"member": "cell 1, O 88 (InGa2)", "r²SCAN, whole hole": 538.86, "r²SCAN, half a hole": 539.22, "LAK, whole hole": 538.82}, {"member": "cell 1, O 92 (In3)", "r²SCAN, whole hole": 538.05, "r²SCAN, half a hole": 538.22, "LAK, whole hole": 538.01}, {"member": "cell 1, O 95 (In3Ga)", "r²SCAN, whole hole": 538.62, "r²SCAN, half a hole": 538.86, "LAK, whole hole": 538.62}, {"member": "cell 2, O 108 (In2Ga2)", "r²SCAN, whole hole": 538.57, "r²SCAN, half a hole": 538.83, "LAK, whole hole": 538.56}, {"member": "cell 2, O 122 (In3)", "r²SCAN, whole hole": 538.28, "r²SCAN, half a hole": 538.48, "LAK, whole hole": 538.27}, {"member": "cell 2, O 132 (In2Ga)", "r²SCAN, whole hole": 538.36, "r²SCAN, half a hole": 538.67, "LAK, whole hole": 538.35}, {"member": "cell 2, O 142 (Ga3)", "r²SCAN, whole hole": 538.69, "r²SCAN, half a hole": 539.15, "LAK, whole hole": 538.67}, {"member": "cell 2, O 143 (In2Ga2)", "r²SCAN, whole hole": 538.59, "r²SCAN, half a hole": 538.98, "LAK, whole hole": 538.6}, {"member": "cell 2, O 159 (In3Ga)", "r²SCAN, whole hole": 538.48, "r²SCAN, half a hole": 538.69, "LAK, whole hole": 538.47}, {"member": "cell 2, O 169 (In3Ga)", "r²SCAN, whole hole": 538.1, "r²SCAN, half a hole": 538.39, "LAK, whole hole": 538.09}, {"member": "cell 2, O 92 (InGa2)", "r²SCAN, whole hole": 538.85, "r²SCAN, half a hole": 539.2, "LAK, whole hole": 538.82}, {"member": "cell 3, O 101 (In2Ga2)", "r²SCAN, whole hole": 538.75, "r²SCAN, half a hole": 539.1, "LAK, whole hole": 538.74}, {"member": "cell 3, O 113 (In2Ga)", "r²SCAN, whole hole": 538.86, "r²SCAN, half a hole": 539.07, "LAK, whole hole": 538.83}, {"member": "cell 3, O 126 (InGa2)", "r²SCAN, whole hole": 538.85, "r²SCAN, half a hole": 539.21, "LAK, whole hole": 538.84}, {"member": "cell 3, O 150 (InGa2)", "r²SCAN, whole hole": 538.59, "r²SCAN, half a hole": 538.97, "LAK, whole hole": 538.55}, {"member": "cell 3, O 152 (In3Ga)", "r²SCAN, whole hole": 537.95, "r²SCAN, half a hole": 538.26, "LAK, whole hole": 537.95}, {"member": "cell 3, O 162 (In4)", "r²SCAN, whole hole": 538.16, "r²SCAN, half a hole": 538.33, "LAK, whole hole": 538.14}, {"member": "cell 3, O 76 (InGa2)", "r²SCAN, whole hole": 538.63, "r²SCAN, half a hole": 539.05, "LAK, whole hole": 538.58}, {"member": "cell 3, O 82 (In2Ga2)", "r²SCAN, whole hole": 538.93, "r²SCAN, half a hole": 539.25, "LAK, whole hole": 538.93}, {"member": "cell 4, O 111 (In2Ga2)", "r²SCAN, whole hole": 538.56, "r²SCAN, half a hole": 538.93, "LAK, whole hole": 538.56}, {"member": "cell 4, O 114 (InGa2)", "r²SCAN, whole hole": 538.97, "r²SCAN, half a hole": 539.41, "LAK, whole hole": 538.91}, {"member": "cell 4, O 141 (In2Ga)", "r²SCAN, whole hole": 538.64, "r²SCAN, half a hole": 538.89, "LAK, whole hole": 538.58}, {"member": "cell 4, O 144 (In2Ga)", "r²SCAN, whole hole": 538.53, "r²SCAN, half a hole": 538.85, "LAK, whole hole": 538.5}, {"member": "cell 4, O 166 (In4)", "r²SCAN, whole hole": 537.82, "r²SCAN, half a hole": 537.95, "LAK, whole hole": 537.81}, {"member": "cell 4, O 173 (In2Ga)", "r²SCAN, whole hole": 538.51, "r²SCAN, half a hole": 538.87, "LAK, whole hole": 538.51}, {"member": "cell 4, O 175 (In2Ga)", "r²SCAN, whole hole": 538.46, "r²SCAN, half a hole": 538.66, "LAK, whole hole": 538.43}, {"member": "cell 4, O 93 (In2Ga2)", "r²SCAN, whole hole": 538.55, "r²SCAN, half a hole": 538.88, "LAK, whole hole": 538.54}, {"member": "cell 5, O 113 (In2Ga)", "r²SCAN, whole hole": 538.6, "r²SCAN, half a hole": 538.89, "LAK, whole hole": 538.56}, {"member": "cell 5, O 115 (In2Ga2)", "r²SCAN, whole hole": 538.6, "r²SCAN, half a hole": 538.9, "LAK, whole hole": 538.59}, {"member": "cell 5, O 126 (In2Ga)", "r²SCAN, whole hole": 538.47, "r²SCAN, half a hole": 538.75, "LAK, whole hole": 538.43}, {"member": "cell 5, O 140 (In2Ga2)", "r²SCAN, whole hole": 538.45, "r²SCAN, half a hole": 538.79, "LAK, whole hole": 538.44}, {"member": "cell 5, O 164 (InGa2)", "r²SCAN, whole hole": 538.64, "r²SCAN, half a hole": 538.98, "LAK, whole hole": 538.63}, {"member": "cell 5, O 74 (InGa2)", "r²SCAN, whole hole": 538.86, "r²SCAN, half a hole": 539.11, "LAK, whole hole": 538.84}, {"member": "cell 5, O 80 (In3)", "r²SCAN, whole hole": 538.35, "r²SCAN, half a hole": 538.61, "LAK, whole hole": 538.35}, {"member": "cell 5, O 96 (In3)", "r²SCAN, whole hole": 538.14, "r²SCAN, half a hole": 538.23, "LAK, whole hole": 538.16}, {"member": "cell 6, O 130 (In2Ga)", "r²SCAN, whole hole": 538.3, "r²SCAN, half a hole": 538.62, "LAK, whole hole": 538.27}, {"member": "cell 6, O 144 (InGa2)", "r²SCAN, whole hole": 538.58, "r²SCAN, half a hole": 538.99, "LAK, whole hole": 538.56}, {"member": "cell 6, O 146 (In2Ga2)", "r²SCAN, whole hole": 538.34, "r²SCAN, half a hole": 538.65, "LAK, whole hole": 538.34}, {"member": "cell 6, O 149 (InGa2)", "r²SCAN, whole hole": 538.55, "r²SCAN, half a hole": 539.05, "LAK, whole hole": 538.51}, {"member": "cell 6, O 159 (In3)", "r²SCAN, whole hole": 538.31, "r²SCAN, half a hole": 538.43, "LAK, whole hole": 538.28}, {"member": "cell 6, O 167 (InGa2)", "r²SCAN, whole hole": 538.71, "r²SCAN, half a hole": 539.13, "LAK, whole hole": 538.7}, {"member": "cell 6, O 168 (In3)", "r²SCAN, whole hole": 537.84, "r²SCAN, half a hole": 537.99, "LAK, whole hole": 537.81}, {"member": "cell 6, O 170 (InGa2)", "r²SCAN, whole hole": 538.74, "r²SCAN, half a hole": 539.21, "LAK, whole hole": 538.7}, {"member": "cell 7, O 101 (In3Ga)", "r²SCAN, whole hole": 538.8, "r²SCAN, half a hole": 539.01, "LAK, whole hole": 538.77}, {"member": "cell 7, O 103 (In2Ga)", "r²SCAN, whole hole": 538.69, "r²SCAN, half a hole": 539.02, "LAK, whole hole": 538.67}, {"member": "cell 7, O 147 (In2Ga)", "r²SCAN, whole hole": 538.32, "r²SCAN, half a hole": 538.58, "LAK, whole hole": 538.26}, {"member": "cell 7, O 152 (Ga3)", "r²SCAN, whole hole": 538.65, "r²SCAN, half a hole": 539.1, "LAK, whole hole": 538.62}, {"member": "cell 7, O 160 (In4)", "r²SCAN, whole hole": 538.17, "r²SCAN, half a hole": 538.41, "LAK, whole hole": 538.16}, {"member": "cell 7, O 168 (InGa2)", "r²SCAN, whole hole": 538.7, "r²SCAN, half a hole": 538.98, "LAK, whole hole": 538.7}, {"member": "cell 7, O 96 (In2Ga)", "r²SCAN, whole hole": 538.43, "r²SCAN, half a hole": 538.63, "LAK, whole hole": 538.41}, {"member": "cell 7, O 98 (InGa2)", "r²SCAN, whole hole": 538.97, "r²SCAN, half a hole": 539.42, "LAK, whole hole": 538.97}, {"member": "cell 8, O 104 (In2Ga2)", "r²SCAN, whole hole": 538.57, "r²SCAN, half a hole": 538.92, "LAK, whole hole": 538.57}, {"member": "cell 8, O 109 (In2Ga)", "r²SCAN, whole hole": 538.72, "r²SCAN, half a hole": 539.04, "LAK, whole hole": 538.71}, {"member": "cell 8, O 114 (InGa3)", "r²SCAN, whole hole": 538.23, "r²SCAN, half a hole": 538.62, "LAK, whole hole": 538.22}, {"member": "cell 8, O 124 (In2Ga)", "r²SCAN, whole hole": 538.6, "r²SCAN, half a hole": 538.89, "LAK, whole hole": 538.59}, {"member": "cell 8, O 128 (In2Ga2)", "r²SCAN, whole hole": 538.76, "r²SCAN, half a hole": 539.2, "LAK, whole hole": 538.75}, {"member": "cell 8, O 161 (InGa2)", "r²SCAN, whole hole": 538.42, "r²SCAN, half a hole": 538.77, "LAK, whole hole": 538.41}, {"member": "cell 8, O 164 (InGa3)", "r²SCAN, whole hole": 538.68, "r²SCAN, half a hole": 539.04, "LAK, whole hole": 538.68}, {"member": "cell 8, O 87 (In2Ga2)", "r²SCAN, whole hole": 539.03, "r²SCAN, half a hole": 539.37, "LAK, whole hole": 539.05}], "agreement": {"margin": 0.1, "all methods": {"on_each_member's_sign": {"agree": 64, "disagree": 0}, "on_each_pair's_order": {"agree": 1412, "disagree": 4, "too_close_to_tell": 600}}, "r²SCAN, half a hole against r²SCAN, whole hole": {"on_each_member's_sign": {"agree": 64, "disagree": 0}, "on_each_pair's_order": {"agree": 1438, "disagree": 3, "too_close_to_tell": 575}, "mean_difference": 0.306, "mean_absolute_difference_as_percent_of_the_mean_size": 0.1, "mean_absolute_difference_in_changes_between_members_as_percent_of_their_mean_size": 35.9}, "LAK, whole hole against r²SCAN, whole hole": {"on_each_member's_sign": {"agree": 64, "disagree": 0}, "on_each_pair's_order": {"agree": 1520, "disagree": 0, "too_close_to_tell": 496}, "mean_difference": -0.0181, "mean_absolute_difference_as_percent_of_the_mean_size": 0.0, "mean_absolute_difference_in_changes_between_members_as_percent_of_their_mean_size": 6.9}}}]}